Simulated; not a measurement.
{"formula": "K2Ga2As2O", "space_group": "C2/m", "property": "orbital make-up of the electronic states", "method": {"name": "r²SCAN, with Löwdin's projections of the states", "program": "our DFT code", "known_error": "In our tests on 61 crystals, our DFT code and VASP agreed within 0.05 eV on a centre and 1 point on a share nine times in ten, but another choice of orbitals often changes a share by 10 to 60% of itself, and typically moves a centre by 0.1 eV, or by 0.3 for an early metal's d and 0.7 for a metal's p."}, "notes": ["Our DFT code projects the states on free atoms' orbitals, made orthogonal by Löwdin's method, and our own script averages over energy, so counts and shares are approximate.", "A shell's centre is the mean energy of the middle 80% of its filled states, over all its element's atoms, and its marks are the means around their 10% and 90% points. Its count includes its share of the bonds, so a formally empty shell has one too.", "Energies are from the valence-band top, and states are counted down to −12 eV, or −17 for K 3p, Ga 4s and As 4s. A shell may have gaps between its marks, so its centre is a mean and needn't be a level. Weight in a distant band can pull a mark far out, and the centre too.", "The shares of the highest filled and the lowest empty state are means over any states that are degenerate with them. Those within 0.3 eV can differ, since a flatter band nearby can outweigh that state.", "The rest of the states lies in shells that aren't named, such as most elements' outer s, or in no orbital, as between the atoms. Most metals' empty p shells aren't projected on, so their neighbours' counts and shares take in part of that weight.", "The remaining notes are on the crystal's structure and ground state.", "The gap in r²SCAN is typically 20 to 30% too narrow, by our tests."], "caution": "Some of these results are doubtful; see the notes after them.", "structure": {"cell": {"a": 12.035, "b": 3.997, "c": 7.67, "beta": 120.58}, "sites": [["K", "4i", 0.4469, 0, 0.691], ["Ga", "4i", 0.1721, 0, 0.0616], ["As", "4i", 0.1988, 0, 0.7514], ["O", "2a", 0, 0, 0]], "relaxed_in": "r²SCAN", "starting_structure": "a calculated one from the Alexandria database"}, "values": {"filled_shells": {"K 3p": {"electrons_per_atom": 6.0, "centre_eV": -14.14, "lower_mark_eV": -14.3, "upper_mark_eV": -14.0}, "Ga 4s": {"electrons_per_atom": 0.9, "centre_eV": -6.45, "lower_mark_eV": -11.3, "upper_mark_eV": -3.0}, "Ga 4p": {"electrons_per_atom": 1.5, "centre_eV": -4.48, "lower_mark_eV": -10.6, "upper_mark_eV": -1.2}, "As 4s": {"electrons_per_atom": 1.6, "centre_eV": -9.87, "lower_mark_eV": -11.7, "upper_mark_eV": -4.6}, "As 4p": {"electrons_per_atom": 3.9, "centre_eV": -1.93, "lower_mark_eV": -4.8, "upper_mark_eV": -0.5}, "O 2p": {"electrons_per_atom": 5.1, "centre_eV": -3.61, "lower_mark_eV": -6.8, "upper_mark_eV": -1.6}}, "shares_within_0.3_eV_of_the_valence_band_top_percent": {"As 4p": 85, "Ga 4p": 8, "O 2p": 4, "the rest": 3}, "shares_within_0.3_eV_of_the_conduction_band_bottom_percent": {"Ga 4s": 44, "As 4p": 29, "Ga 4p": 11, "As 4s": 5, "the rest": 11}, "shares_of_the_highest_filled_state_percent": {"As 4p": 84, "Ga 4p": 9, "O 2p": 6, "the rest": 2}, "shares_of_the_lowest_empty_state_percent": {"Ga 4s": 48, "As 4p": 27, "Ga 4p": 8, "As 4s": 5, "the rest": 13}}, "ground_state": {"method": "r²SCAN", "program": "our DFT code", "energy_above_hull_meV_per_atom": 6, "magnetic_order": "none"}, "notes_on_the_results": {"notes": ["What a shell has below the lowest energy that is counted, as in the 2s bands of N, O and F, is left out, so its count can be short. That limit may run through a band here, so the marks and centres of Ga 4p may depend on it.", "The highest energy at which K 3p holds most of the states is −13.95 eV, and the next band begins 2.15 eV above that."]}, "run_times": {"this_property": ["Our DFT code, r²SCAN single point with density of states (7 atoms, 7×7×7 k-mesh, 16×16×16 k-mesh for the density of states): 78 s on 16 vCPUs (Intel Xeon)."]}}